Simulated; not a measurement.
{"formula": "Ag2ZnSiO4", "space_group": "I-4", "property": "surface energy and band edges", "of": {"face": "(1 1 2)", "terminations": ["O, with 2 O at 0.39 Å beneath it as cut", "O, with Ag2ZnSi at 1.61 Å beneath it as cut"]}, "method": {"name": "r²SCAN on a slab", "program": "dft"}, "notes": ["The cut breaks 10.4 Ag–O (2.36 to 2.41 Å) and 5.2 Zn–O (1.95 Å) bonds per nm², for the two new faces together.", "The slab's two sides differ, so its energy and stress are their means, and any pair of numbers is in the order of the terminations.", "The slab is bare and stoichiometric. A learned potential (PET-OMat) chose its cut.", "The remaining notes are on the crystal's structure and ground state.", "r²SCAN puts Cu's and Ag's filled d levels too high, so such a compound's gap is typically 0.8 to 1.5 eV too narrow, and can close."], "caution": "Some of these results are doubtful; see the notes after them.", "values": {"mean_surface_energy_J_per_m2": null, "ionisation_energy_eV": null, "electron_affinity_eV": null}, "structure": {"cell": {"a": 4.996, "c": 8.272}, "sites": [["Ag", "2a", 0, 0, 0], ["Ag", "2c", 0, 0.5, 0.25], ["Zn", "2b", 0, 0, 0.5], ["Si", "2d", 0, 0.5, 0.75], ["O", "8g", 0.1519, 0.2773, 0.6376]], "relaxed_in": "r²SCAN", "starting_structure": "a calculated one from the Alexandria database", "slab": {"atoms": 48, "thickness_A": 16.1, "surface_cell": {"a": 5.44, "b": 7.07, "gamma": 90.0}}}, "ground_state": {"method": "r²SCAN", "program": "dft", "energy_above_hull_meV_per_atom": 14, "magnetic_order": "none"}, "notes_on_the_results": {"notes": ["As cut, the slab has an electric field inside, from a polar cut or from charge that passes between its sides, and it wasn't relaxed. Another termination of this face needn't have one. Such a field tilts a slab's levels, and makes its energy depend on its thickness. So its figures are unreliable, and none is given as a value."], "on_the_method": {"known_error": "None applies, since it gives no value."}}, "run_times": {"this_property": ["The learned potential PET-OMat, first guess at the structure, which DFT may not use (8 atoms): 12 s on 4 vCPUs (Intel Xeon).", "The learned potential PET-OMat, screening and relaxations of candidate slabs, 5 runs (at most 128 atoms): from 84 s (1 face) to 8.8 min (14 faces) on 16 vCPUs, summing to 16 min.", "r²SCAN single point, 17 runs: from 13 s (16 atoms, 144 k-points) to 4.5 min (80 atoms, 66 k-points, cell with vacuum) on 16 vCPUs (AMD EPYC), summing to 21 min.", "r²SCAN single point, 7 runs: from 21 s (8 atoms, 288 k-points) to 36 s (40 atoms, 8 k-points, cell with vacuum) on 4 vCPUs (AMD EPYC), summing to 3.3 min.", "r²SCAN relaxation in a fixed cell, 4 runs (cell with vacuum): from 54 s (40 atoms, 15 k-points, 7 steps) to 78 s (80 atoms, 12 k-points, 7 steps) on 16 vCPUs (AMD EPYC), summing to 4.3 min.", "r²SCAN single point with band energies, 2 runs (cell with vacuum): 94 s (64 atoms, 24 k-points, bands at 22 k-points) and 97 s (80 atoms, 16 k-points, bands at 16 k-points) on 16 vCPUs (AMD EPYC).", "r²SCAN single point with band energies (8 atoms, 6×6×6 k-mesh, bands at 1 k-point): 9 s on 4 vCPUs (AMD EPYC).", "HSE06 single point with band energies (8 atoms, 6×6×6 k-mesh, bands at 1 k-point): 14 s on 16 vCPUs (AMD EPYC).", "HSE06 single point, 2 runs (cell with vacuum): 96 s (40 atoms, 8 k-points) and 2.0 min (48 atoms, 6 k-points) on 16 vCPUs (AMD EPYC).", "Together these used 13 vCPU-hours.", "These runs were for 6 cuts of its faces together."]}}